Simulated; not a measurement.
{"formula": "Na2MgNiF6", "space_group": "P2_1/c", "property": "electric field gradients and quadrupole couplings", "method": {"name": "r²SCAN+U (U = 2.4 eV on Ni)", "program": "our DFT code", "known_error": "In our tests on 74 crystals, none a known magnet or with a U, 83 quadrupole couplings lay typically 10% from the measured ones, but small ones can be far off, and in four salts with nearly degenerate d orbitals Fe's Mössbauer splittings were mostly 1.6 to 3 times too large."}, "notes": ["The gradients are for atoms at rest. Vzz is the tensor's principal value of largest size. A coupling is the size of eQVzz/h, for the isotope's tabulated quadrupole moment Q (Stone, IAEA, INDC(NDS)-0833, 2021). A site's number counts its element's sites in the structure's order.", "The gradient at Ni is less sure than the known error says. In our repeats of gradients over 0.3 × 10²¹ V/m² that passed our other checks, our DFT code's and VASP's sizes differed by over a quarter at 17 of 48 sites of Ni and 12 of 44 of Ir, against 4% of all others.", "The gradients are those of the magnetic state, whose order, uneven filling of the orbitals or slight distortion can give a site a gradient or an asymmetry that the structure's symmetry forbids. Where it makes a site's atoms differ, the largest is given. An NQR line leaves out the hyperfine field of that order, which would split it.", "The remaining notes are on the crystal's structure and ground state.", "In our tests on five chlorides and bromides, the gap in r²SCAN with a U was up to 1.5 eV too narrow. We have tested no fluoride, whose gap may be several eV too narrow.", "r²SCAN+U can choose the wrong magnetic order, or give one to a crystal that really has none."], "caution": "Some of these results are doubtful; see the notes after them.", "structure": {"cell": {"a": 5.326, "b": 5.509, "c": 9.303, "beta": 124.8}, "sites": [["Na", "4e", 0.2658, 0.0565, 0.75], ["Mg", "2a", 0, 0, 0], ["Ni", "2d", 0.5, 0, 0.5], ["F", "4e", 0.148, 0.0333, 0.2482], ["F", "4e", 0.2493, 0.7042, 0.0526], ["F", "4e", 0.3511, 0.2003, 0.052]], "relaxed_in": "r²SCAN+U (U = 2.4 eV on Ni)", "starting_structure": "a calculated one from the Alexandria database"}, "values": {"sites": {"Na": {"Vzz_1e21_V_per_m2": -0.61, "asymmetry": 0.31, "Vzz_axis": "at 61° to its shortest bond (to F)", "isotope": "23Na", "quadrupole_coupling_size_MHz": 1.53, "highest_NQR_line_MHz": 0.777}, "Mg": {"Vzz_1e21_V_per_m2": -0.127, "asymmetry": 0.87, "isotope": "25Mg", "quadrupole_coupling_size_MHz": 0.611, "highest_NQR_line_MHz": 0.165}, "Ni": {"Vzz_1e21_V_per_m2": 0.09, "asymmetry": 0.7, "isotope": "61Ni", "quadrupole_coupling_size_MHz": 0.351, "highest_NQR_line_MHz": 0.189}, "F1": {"Vzz_1e21_V_per_m2": 6.56, "asymmetry": 0.15}, "F2": {"Vzz_1e21_V_per_m2": 6.52, "asymmetry": 0.04}, "F3": {"Vzz_1e21_V_per_m2": 6.54, "asymmetry": 0.04}}}, "ground_state": {"method": "r²SCAN+U", "program": "our DFT code", "energy_above_hull_meV_per_atom": 3, "magnetic_order": "antiferromagnetic", "kind_of_order_is_decided_in_this_method": false}, "notes_on_the_results": {"notes": ["Where the asymmetry is near 1, Vzz's sign and axis say little.", "The remaining notes are on the crystal's structure and ground state.", "The magnetic order is undecided, since the lowest states are too close to rank with confidence.", "The gap depends on the order: in r²SCAN+U and on the same k-points, another state, with a net moment of 2.0 μB per formula unit, has a gap that is 0.08 eV narrower."]}, "run_times": {"this_property": ["Our DFT code, r²SCAN+U single point with electric field gradients (20 atoms, 200 k-points, spin-polarised): 53 s on 16 vCPUs (Intel Xeon)."]}}